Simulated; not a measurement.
{"formula": "GdURu2", "space_group": "P4/mmm", "property": "optical response and colour of a metal", "method": {"name": "r²SCAN", "program": "dft", "known_error": "In our tests on 21 metals, its reflectance near 633 nm missed the measured one by 4 percentage points in the median, but by 19 to 28 in copper, TiN and AuAl₂, and in an earlier test by 38 in VN."}, "notes": ["The spectrum is that of independent particles, without local fields or spin–orbit coupling. The free electrons' damping isn't calculated, but taken as 0.1 eV. The transitions between bands are smeared by 0.1 eV, and their lifetimes, which would smooth peaks and dips, are left out.", "A reflectance is a flat surface's at normal incidence, and the colour is that of its mirror reflection in daylight. They and ε are means over polarisations. The film is free-standing and has that mean ε, and the sunlight is AM1.5G. The sphere is far smaller than the wavelength, and a value for a range is a mean over photon energy. The dip is the lowest clear local minimum from 390 to 750 nm, and its place is only rough.", "The lowest plasmon is taken as the first energy at which ε₁ rises through zero with an ε₂ under 2, or under 5 if that zero is sharp. The strongest peak of energy loss can lie far higher. Over 8 eV ε₁ often grazes zero, so the plasmon can be many eV wide, and another zero could have counted. Its energy hasn't been tested against measurement.", "The remaining notes are on the crystal's structure and ground state.", "A partly filled 5f shell has several states in r²SCAN, and a calculation can end in one that is up to 0.1 eV per atom above the lowest, with another gap and another ranking of the magnetic orders. In our tests, r²SCAN's volumes for metals with moments on uranium ran from 4% too small to 7% too large.", "DFT can miss strong correlation in the 5f bands of uranium, so the real states at the Fermi level may be quite different.", "r²SCAN can give a metal moments that are too large, or that the real one lacks, and can choose the wrong order."], "caution": "The crystal's structure or ground state is in some doubt; see the notes after the results.", "values": {"unscreened_plasma_energy_of_free_electrons_eV": 3.68, "least_unscreened_plasma_energy_over_polarisations_eV": 2.78, "polarisation_of_plasmon_and_onset": "across c", "lowest_plasmon_eV": 13.12, "interband_onset_eV": null, "reflectance_percent": {"450 nm": 56, "550 nm": 53, "633 nm": 55, "650 nm": 55}, "permittivity_at_633_nm": {"ε1": 3.7, "ε2": 25}, "dip_in_reflectance": {"wavelength_nm": 530, "reflectance_percent": 52}, "interband_ε2": {"0.5 eV": 97, "0.75 eV": 62, "1 eV": 45, "1.25 eV": 31, "1.5 eV": 28, "2 eV": 25, "3 eV": 24, "5 eV": 12}, "colour_CIELAB": {"L*": 78, "a*": 3, "b*": -2, "C*": 4}, "sunlight_absorbed_by_an_opaque_piece_percent": 40, "daylight_through_a_10_nm_film_percent": 19, "width_of_hyperbolic_range_eV": 0.0, "absorption_of_a_small_sphere_in_water_um2_per_um3": {"400 to 700 nm": 10, "700 to 1350 nm": 4.6}, "mean_interband_ε2_from_800_to_2500_nm": 48}, "structure": {"cell": {"a": 3.348, "c": 7.068}, "sites": [["Gd", "1a", 0, 0, 0], ["U", "1b", 0, 0, 0.5], ["Ru", "2h", 0.5, 0.5, 0.2875]], "relaxed_in": "r²SCAN", "starting_structure": "a calculated one from the Alexandria database"}, "ground_state": {"method": "r²SCAN", "program": "dft", "energy_above_hull_meV_per_atom": 86, "magnetic_order": "ferromagnetic"}, "notes_on_the_results": {"notes": ["The free electrons' plasma energy is 3.68 eV (4.1 across c and 2.8 along c). The plasmon is given for light polarised across c, where the crystal conducts best. That polarisation's ε₁ first rises through zero at 1.30 eV, but with an ε₂ of 33 that is too damped to count as a plasmon. The lowest zero that is sharp, or has little loss, is the plasmon at 13.12 eV.", "For light polarised across c, the ε₂ of the transitions between bands is already over 1 at 0.3 eV, the lowest energy that is looked at, so no onset is given. A clear window, in which it stays under 1 just above the plasmon, is looked for only where the plasmon lies under 5 eV.", "At 633 nm, depending on the polarisation, it reflects 57% across c and 52% along c, a contrast of 5 points.", "The absorption of a small sphere of it in water has no strong, clear peak between 0.5 and 5 eV, but rises to 43 μm² per μm³ by 5 eV. The sphere's plasmon needs ε₁ near −3.5 and a small ε₂.", "From 2.76 eV to 3.13 eV, ε₁ is negative for one polarisation and positive for another, and that is the widest of several such stretches. But to count as hyperbolic it has to be larger in size than ε₂ in both, and no such range is 0.05 eV wide. Within that stretch it comes nearest at 2.97 eV, where ε is −2.6 + 24i across c and 2.9 + 25i along c.", "These are the figures of the magnetic order that is given, and can change much with that order. The plasma energy and colour can be far off if the moments are false. Correlation, which makes the electrons of a narrow f band heavier, is left out, so the real plasma energies are probably lower. r²SCAN misplaces the f levels of Gd and uranium, so the transitions from or to them are unreliable.", "The remaining notes are on the crystal's structure and ground state.", "The ground state's moments on uranium are the spins alone, without the orbital moments that spin–orbit coupling brings. The real moments on uranium, and their order, may be quite different, and in many such metals they vanish."]}, "run_times": {"this_property": ["r²SCAN single point with independent-particle optics (4 atoms, 2,700 k-points, 58 empty bands, k·p interpolation between the k-points, spin-polarised): 67 min on 4 vCPUs (Intel Xeon)."]}}